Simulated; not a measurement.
{"formula": "BaSnS3", "space_group": "Pnma", "property": "point defect", "of": {"defect": "Ho on Ba's site"}, "method": {"name": "r²SCAN+rVV10 supercell at one k-point, searched from several starting structures in PBEsol, corrected for its size, and set against HSE06's band edges, with the 4f electrons of Ho held in the core, as many as Ho³⁺ has", "program": "VASP 6.6.1, with our DFT code for the band edges and the permittivity, and pydefect 0.10.1 for the correction", "known_error": "This sort of defect wasn't checked systematically, but donors' levels deeper than 0.1 eV were 0.4 eV from measured ones on average, and anion vacancies' 0.6 eV; any level at which the 4f shell of Ho gains or loses an electron is missing, and so is any charge that needs one; formation energies were 0.5 eV off for Schottky and Frenkel pairs, nearly all in halides, and a like calculation of neutral oxygen vacancies was 0.8 eV off."}, "notes": ["Charges from +1 to −1 were calculated, in a supercell of 80 atoms whose images lie 11.6 Å apart. There, at one mean-value k-point, away from Γ, VASP relaxed ten defect structures with PBEsol, and then, with r²SCAN+rVV10, the best at each charge that the defect held. A relaxation stops, often at its first step in the second functional, once it is predicted to gain under 4 meV more in the first or 8 meV in the second, and that gain is counted. One that runs out of steps may have up to 50 meV left. The size correction (after Kumagai and Oba) uses a static permittivity of 12 to 20 by axis.", "Only the nearest neighbours are listed, so longer bonds may be left out.", "The remaining notes are on the crystal's structure and ground state.", "The gap in r²SCAN+rVV10 is typically 20 to 30% too narrow, by our tests."], "caution": "Some of these results are doubtful; see the notes after them.", "structure": {"cell": {"a": 8.533, "b": 3.933, "c": 14.56}, "sites": [["Ba", "4c", 0.0775, 0.25, 0.174], ["Sn", "4c", 0.3322, 0.25, 0.9427], ["S", "4c", 0.21, 0.25, 0.7903], ["S", "4c", 0.3387, 0.25, 0.5025], ["S", "4c", 0.4719, 0.25, 0.1011]], "relaxed_in": "r²SCAN+rVV10", "starting_structure": "a calculated one from the Materials Project"}, "values": {"host_band_gap_eV": 1.69, "stable_charges": [1, 0], "further_charges_may_be_stable": true, "transition_levels": [{"charges": "+1/0", "above_valence_band_eV": null, "below_conduction_band_eV": null}], "formation_energy_with_fermi_level_at_valence_band_top_eV": {"+1": -0.56, "0": null}, "formation_energy_with_fermi_level_in_mid_gap_eV": 0.28, "growth_for_these_energies": {"favours_the_defect": "most", "chemical_potentials_from_elements_at_0_K_eV": {"Ho": -5.38, "Ba": -4.79}, "in_equilibrium_with": ["solid SnS₂ from the Materials Project", "solid Sn₂S₃ from the Materials Project", "solid BaHo₂S₄ from the Materials Project"]}, "unpaired_electrons_outside_4f_shells": {"+1": 0, "0": 1}}, "ground_state": {"method": "r²SCAN+rVV10", "program": "our DFT code", "energy_above_hull_meV_per_atom": 0, "magnetic_order": "none"}, "notes_on_the_results": {"notes": ["Aligned by the mean electrostatic potential, HSE06's valence-band top lies 0.37 eV below r²SCAN+rVV10's, and its conduction-band bottom 0.16 eV above r²SCAN+rVV10's, whose gap is 1.16 eV with the supercell's settings. These values leave out spin–orbit coupling, which hardly changes the ground state's gap. Unless it is said below, a deep level stays put while those edges move, so its depth changes by that edge's shift.", "It isn't known whether the defect can turn negative.", "At a charge of +1, it has 8 S at 2.79 to 3.22 Å, where Ba had 9 S at 3.17 to 3.53 Å (of which 1 S is now 3.79 Å away). At a charge of 0 the defect has the localised electron. 31% of its orbital is on one Sn, with 29% in all on four S nearby. The Sn's 6 bonds to S, of 2.44 to 2.67 Å, lengthen by between 0.03 and 0.20 Å.", "The 4f electrons of Ho are held in the core, so any band edge, level or trapping that they would bring is left out. At a charge of −1 the extra electrons spread widely from each of the search's usual starting structures that settled in PBEsol, whose conduction band lies too low. So four distorted starting structures were relaxed again at a k-point where that band lies 0.10 eV higher. None gave a settled structure with those electrons localised in the gap. A DX centre isn't ruled out.", "These further numbers aren't settled. The distortion that traps the electron costs 0.43 eV, so that its light would peak at 1.12 eV.", "At a charge of 0 the electron is loosely trapped. In our tests such ones came out up to 1.1 eV deeper than in HSE06, so that charge's energy and levels aren't settled.", "These numbers aren't settled, and are only for information. With the Fermi level at the valence-band top, the formation energy came out at 1.00 eV at a charge of 0. A localised carrier's energy is from an orbital of the distorted cell without it, and moves with its band edge from r²SCAN to HSE06. Counted from the valence-band top, the runs put the level (+1/0) at 1.56 eV.", "With the Fermi level less than 0.56 eV above the valence-band top its energy is below zero, so it would form until it had pushed the Fermi level back."]}, "run_times": {"this_property": ["Our DFT code, r²SCAN single point, 2 runs (20 atoms): 16 s (20 k-points) and 21 s (84 k-points) on 4 vCPUs (AMD EPYC).", "Our DFT code, r²SCAN single point with band energies, 2 runs (20 atoms, 20 k-points): 7 s (bands at 25 k-points) and 12 s (bands at 46 k-points) on 16 vCPUs (AMD EPYC).", "Our DFT code, r²SCAN single point with band energies (20 atoms, 20 k-points, bands at 7 k-points): 9 s on 4 vCPUs (AMD EPYC).", "Our DFT code, HSE06 single point with band energies (20 atoms, 32 k-points, bands at 4 k-points): 2.7 min on 32 vCPUs (AMD EPYC).", "Our DFT code, r²SCAN single point with band energies (20 atoms, 42 k-points, bands at 4 k-points): 19 s on 4 vCPUs (AMD EPYC).", "Our DFT code, r²SCAN DFPT Γ-point phonons, permittivity and Born charges with their ground state (20 atoms, 48 k-points, further k-points of its own for the field's response): 87 s on 16 vCPUs (AMD EPYC).", "pydefect, finite-size charge corrections, 16 runs: 2 to 5 s each on 4 vCPUs, summing to 43 s.", "Its runs, timed or not, include those on the perfect crystal, and any on an element, but not those behind its hull of competing phases."]}}